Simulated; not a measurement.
{"formula": "Co2FeRhSe6", "space_group": "R3", "property": "band gap", "method": {"name": "HSE06, without phonons or spin–orbit coupling", "program": "dft", "known_error": "In our tests HSE06 left no gap in two magnets that are measured to have one of about 1 eV or more."}, "notes": ["The calculation keeps the crystal's symmetry, so it could miss a gap that needs orbitals or charges to order, or atoms to pair.", "The remaining notes are on the crystal's structure and ground state.", "Without a U, r²SCAN can turn an insulating sulfide or selenide with moments into a metal, as r²SCAN did GaV₄S₈ in our tests, though most such metals had no gap in HSE06 either.", "r²SCAN can give a metal moments that are too large, or that the real one lacks, and can choose the wrong order."], "structure": {"cell": {"a": 6.144, "c": 15.938}, "sites": [["Co", "3a", 0, 0, 0], ["Co", "3a", 0, 0, 0.5008], ["Fe", "3a", 0, 0, 0.6953], ["Rh", "3a", 0, 0, 0.1976], ["Se", "9b", 0.0071, 0.3141, 0.0963], ["Se", "9b", 0.0115, 0.7022, 0.5995]], "relaxed_in": "r²SCAN", "starting_structure": "a calculated one from the Alexandria database"}, "values": {"band_gap_eV": 0.0}, "ground_state": {"method": "r²SCAN", "program": "dft", "energy_above_hull_meV_per_atom": 105, "band_gap_eV": 0.0, "magnetic_order": "ferrimagnetic"}, "notes_on_the_results": {"notes": ["The valence and conduction bands overlap, by at least 0.30 eV.", "Neither spin has a gap at the Fermi level in HSE06."]}, "run_times": {"this_property": ["HSE06 single point with band energies, 2 runs (10 atoms, 98 k-points, bands at 3 k-points, spin-polarised): 1.9 to 5.0 min each on 16 vCPUs.", "PBEsol+U single point, 6 runs (10 atoms, 16 k-points, spin-polarised): 7 to 16 s each on 4 vCPUs (Intel Xeon), summing to 79 s.", "PBEsol+U search for the lowest filling of the orbitals (10 atoms, 16 k-points, spin-polarised, light settings): 68 s on 4 vCPUs (Intel Xeon).", "Together these used 2.0 vCPU-hours."]}}